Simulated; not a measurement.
{"formula": "CdSe", "space_group": "P6_3mc", "property": "doping limits", "method": {"name": "r²SCAN+rVV10 supercells of the charged native defects, at one k-point, corrected for their size, and set against HSE06's band edges", "program": "VASP 6.6.1, with our DFT code for the band edges and the permittivity, and pydefect 0.10.1 for the correction", "known_error": "Where two crystals' limits differed by 0.75 eV or more, the one with the lower value had reached the higher measured carrier density in 26 of 26 p-type pairs, mostly against three oxides, and 36 of 47 n-type ones, and in wide gaps the limits can be too hopeful by 0.7 eV or more."}, "notes": ["The limits are from vacancies of Cd and Se; interstitial Cd and Se; the antisites Se on Cd and Cd on Se. Net charges are in brackets, with any spin. With its electrons paired, each is taken at its usual charges, or, if it has none, at growing charges of both signs, up to one that is too great for it, and beyond 4 only as far as its ions' full charges lead. Unpaired electrons are tried where one of those states has a level for them. A listed state needn't be the defect's stable one anywhere in the gap, and at a high charge may include carriers that the host traps beside it. The supercell has 56 atoms, and its images lie 11.4 Å apart. There, at one mean-value k-point, away from Γ, VASP relaxed 43 defect structures with PBEsol, and then, with r²SCAN+rVV10, each defect's best at each charge that it held. A relaxation stops, often at its first step in the second functional, once it is predicted to gain under 4 meV more in the first or 8 meV in the second, and that gain is counted. One that runs out of steps may have up to 50 meV left. The size correction (after Kumagai and Oba) uses a static permittivity of 9.7 to 9.9 by axis.", "A limit is the Fermi level at which the first of these native defects costs nothing, and says nothing of whether a dopant dissolves or is shallow.", "The remaining notes are on the crystal's structure and ground state.", "A crystal with this formula and space group has been made, but this one began from another, predicted structure, and needn't have the same arrangement of atoms."], "caution": "The crystal's structure or ground state is in some doubt; see the notes after the results.", "values": {"host_band_gap_eV": 1.55, "p_type_limit_above_valence_band_eV": -0.2, "n_type_limit_below_conduction_band_eV": -0.9, "growth_for_these_limits": "the best for each doping"}, "structure": {"cell": {"a": 4.316, "c": 14.081}, "sites": [["Cd", "2a", 0, 0, 0], ["Cd", "2b", "1/3", "2/3", 0.2501], ["Se", "2a", 0, 0, 0.1877], ["Se", "2b", "1/3", "2/3", 0.4379]], "relaxed_in": "r²SCAN+rVV10", "starting_structure": "a calculated one from the Open Quantum Materials Database"}, "ground_state": {"method": "r²SCAN+rVV10", "program": "our DFT code", "energy_above_hull_meV_per_atom": 0, "magnetic_order": "none"}, "notes_on_the_results": {"notes": ["Aligned by the mean electrostatic potential, HSE06's valence-band top lies 0.27 eV below r²SCAN+rVV10's, and its conduction-band bottom 0.24 eV above r²SCAN+rVV10's, whose gap is 1.04 eV with the supercell's settings. The chemical potentials are bounded by the crystal's competing phases, calculated in our DFT code with r²SCAN+rVV10 at 0 K. Any lower form of its own formula is ignored.", "p-type limit: −0.20 eV, counted from the valence-band top into the gap, and so inside the band. Only with the Fermi level there would interstitial Cd (2+) cost nothing. By HSE06's edges that is too near the edge to tell whether p-type doping is hindered. This is in the growth that favours p-type doping most, with chemical potentials, counted from the elements at 0 K, of −1.45 eV for Cd and 0.00 eV for Se, in equilibrium with elemental Se.", "In that growth, with the Fermi level at the valence-band top, the formation energies, in the order in which the donors would pin it, are 0.41 eV for interstitial Cd (2+), 0.85 eV for Se on Cd (2+), 1.09 eV for the Se vacancy (2+), 2.74 eV for Cd on Se (4+), 2.75 eV for Cd on Se (3+, spin 1/2), 1.01 eV for Se on Cd (+, spin 1/2), 2.66 eV for Cd on Se (2+) and 3.95 eV for Cd on Se (+, spin 1/2). Where a defect costs more at a greater charge, by these energies it never takes that charge with the Fermi level in the gap. Interstitial Cd (2+) has 4 Se at 2.66 Å and 6 Cd at 3.23 Å.", "n-type limit: −0.90 eV, counted from the conduction-band bottom into the gap, and so inside the band. Only with the Fermi level there would the Cd vacancy (2−) cost nothing. This is in the growth that favours n-type doping most, with chemical potentials, counted from the elements at 0 K, of 0.00 eV for Cd and −1.45 eV for Se, in equilibrium with elemental Cd.", "In that growth, with the Fermi level at the conduction-band bottom, the formation energies, in the order in which the acceptors would pin it, are 1.80 eV for the Cd vacancy (2−), 2.24 eV for the Se vacancy (2−), 1.79 eV for the Se vacancy (−, spin 1/2), 3.64 eV for interstitial Se (2−), 3.99 eV for Cd on Se (2−), 2.69 eV for Cd on Se (−, spin 1/2), 2.83 eV for the Cd vacancy (−, spin 1/2) and 3.68 eV for interstitial Se (−, spin 1/2). Where a defect costs more at a greater charge, by these energies it never takes that charge with the Fermi level in the gap. Around the Cd vacancy (2−), its 4 nearest Se (at first 2.64 Å away) move about 0.25 Å inwards.", "Se on Cd (4+) and Se on Cd (3+) are left out, since each doesn't hold that charge here, and takes electrons from the valence band or from distant atoms. Cd on Se (4−) and Cd on Se (3−) are left out, since each doesn't hold that charge here, and gives electrons to the conduction band or to distant atoms. Whether a defect holds a charge was tested only in PBEsol or r²SCAN, so a state that is left out might be held with the Fermi level between r²SCAN's band edge and HSE06's. Both limits lie beyond r²SCAN's own band edges, so such a state could pin the Fermi level sooner. A hole or an electron in a wide orbital that is made of a band's own states is taken to move with that band's edge from r²SCAN to HSE06. The formation energies above include that change, which is 0.27 eV for the Cd vacancy (−, spin 1/2) and 0.49 eV for Cd on Se (2−). Far inside a band, a charge state that wasn't calculated can form first. So may one that the defect doesn't hold at the band's edge. Such a limit can therefore be too hopeful, by up to about 1 eV.", "The remaining notes are on the crystal's structure and ground state.", "At its size, the gap in r²SCAN+rVV10 is typically 20 to 40% too narrow, by our tests, and can be under half the real one."]}, "run_times": {"this_property": ["Our DFT code, r²SCAN single point, 2 runs (8 atoms): 8 s (54 k-points) and 14 s (243 k-points) on 4 vCPUs (AMD EPYC).", "Our DFT code, r²SCAN single point with band energies, 3 runs (8 atoms): from 9 s (54 k-points, bands at 3 k-points) to 13 s (54 k-points, bands at 46 k-points) on 4 vCPUs (AMD EPYC), summing to 34 s.", "Our DFT code, HSE06 single point (8 atoms, 98 k-points): 45 s on 16 vCPUs (AMD EPYC).", "Our DFT code, r²SCAN DFPT Γ-point phonons, permittivity and Born charges with their ground state (8 atoms, 147 k-points, 400-point k-mesh for the density and further k-points of its own for the field's response): 86 s on 16 vCPUs (AMD EPYC).", "pydefect, finite-size charge corrections, 59 runs: 2 to 3 s each on 4 vCPUs, summing to 2.0 min.", "Its runs, timed or not, include those on the perfect crystal, and any on an element, but not those behind its hull of competing phases."]}}